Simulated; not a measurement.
{"formula": "WMo", "space_group": "Cmmm", "property": "vacancy", "of": {"defect": "W vacancy", "charge": 0}, "method": {"name": "r²SCAN supercell, relaxed in a fixed cell", "program": "dft", "known_error": "In 25 pure metals the vacancy's energy was 0.3 eV from the measured one on average and up to 1.1 eV off; no alloy or metallic compound was checked, and of magnetic compounds only two oxides, whose O vacancies were 0.3 and 0.9 eV too high."}, "notes": ["It is in a supercell of 48 atoms that repeats every 9.5 Å.", "In the compound the chemical potential of W is at most its element's, and wherever it is lower, the vacancy costs less by as much.", "The values leave out spin–orbit coupling."], "structure": {"cell": {"a": 3.159, "b": 4.471, "c": 4.468}, "sites": [["W", "2a", 0, 0, 0], ["Mo", "2c", 0.5, 0, 0.5]], "relaxed_in": "r²SCAN", "starting_structure": "a calculated one from the Materials Project"}, "values": {"formation_energy_with_its_atom_put_in_its_element_eV": 3.42, "the_same_with_no_atom_moved_eV": 3.5, "element_as": "bcc W (space group Im-3m)", "change_of_net_moment_muB": 0.0}, "ground_state": {"method": "r²SCAN", "program": "dft", "energy_above_hull_meV_per_atom": 7, "magnetic_order": "none"}, "notes_on_the_results": {"notes": ["Relaxing moves the nearest atoms: 8 Mo by 0.02 Å inwards on average; 6 W by 0.02 Å inwards.", "A learned potential (PET-OMat) gave DFT its first guess, and found no other low minimum by pushing the atoms around this vacancy.", "The remaining notes are on the crystal's structure and ground state.", "The crystal lies 7 meV per atom above another structure of this formula, one from OQMD in space group Pm-3m."]}, "run_times": {"this_property": ["The learned potential PET-OMat, relaxations of a supercell with a vacancy (47 atoms, 1 defect position): 21 s on 16 vCPUs (Intel Xeon).", "r²SCAN relaxation in a fixed cell, 2 runs (3×3×3 k-mesh, 4 steps): 26 s (47 atoms) and 30 s (48 atoms) on 16 vCPUs (AMD EPYC).", "r²SCAN single point, 4 runs: from 15 s (2 atoms, 648 k-points) to 6.5 min (47 atoms, 3×3×3 k-mesh, spin-polarised) on 4 vCPUs (Intel Xeon), summing to 8.5 min.", "r²SCAN single point (47 atoms, 3×3×3 k-mesh, spin-polarised): 48 s on 16 vCPUs (Intel Xeon).", "r²SCAN single point (47 atoms, 180 k-points): 6 s on one H100 GPU.", "Together these used 67 vCPU-minutes and 6 s of an H100.", "Its runs, timed or not, include those on the perfect crystal, but not any shared ones behind its element's energy."]}}